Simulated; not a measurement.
{"formula": "CsRbBi2O4", "space_group": "C2", "property": "electric field gradients and quadrupole couplings", "method": {"name": "r²SCAN", "program": "dft", "known_error": "In our tests on 74 crystals, 83 quadrupole couplings of various elements lay typically 10% from the measured ones, and within 25% four times in five, though small ones can be far off."}, "notes": ["The gradients are for atoms at rest. Vzz is the tensor's principal value of largest size. A coupling is the size of eQVzz/h, for the isotope's tabulated quadrupole moment Q (Stone, IAEA, INDC(NDS)-0833, 2021, and for Bi arXiv:2503.19488). A site's number counts its element's sites in the structure's order. The gradients are calculated with harder PAW data than usual, which can change the gradients at elements other than Bi by about a tenth.", "Spin–orbit coupling is left out, which can move the gradients at and beside Bi. In our tests it moved some heavy elements' by next to nothing, and Bi's in Bi₂Se₃ by over half."], "caution": "Some of these results are doubtful; see the notes after them.", "structure": {"cell": {"a": 8.221, "b": 8.997, "c": 5.979, "beta": 123.27}, "sites": [["Cs", "2a", 0, 0, 0], ["Rb", "2b", 0, 0.2758, 0.5], ["Bi", "2a", 0, 0.5484, 0], ["Bi", "2b", 0, 0.731, 0.5], ["O", "4c", 0.1772, 0.5845, 0.4588], ["O", "4c", 0.1791, 0.6956, 0.9634]], "relaxed_in": "r²SCAN", "starting_structure": "a calculated one from the Open Quantum Materials Database"}, "values": {"sites": {"Cs": {"Vzz_1e21_V_per_m2": -9.78, "asymmetry": 0.97, "isotope": "133Cs", "quadrupole_coupling_size_MHz": 0.811, "highest_NQR_line_MHz": 0.156}, "Rb": {"Vzz_1e21_V_per_m2": -5.46, "asymmetry": 0.61, "isotope": "87Rb", "quadrupole_coupling_size_MHz": 17.6, "highest_NQR_line_MHz": 9.34}, "Bi1": {"Vzz_1e21_V_per_m2": -65.0, "asymmetry": 0.88, "Vzz_axis": "along b", "isotope": "209Bi", "quadrupole_coupling_size_MHz": 663, "highest_NQR_line_MHz": 103}, "Bi2": {"Vzz_1e21_V_per_m2": -64.3, "asymmetry": 0.92, "Vzz_axis": "along b", "isotope": "209Bi", "quadrupole_coupling_size_MHz": 656, "highest_NQR_line_MHz": 101}, "O1": {"Vzz_1e21_V_per_m2": 8.0, "asymmetry": 0.29, "isotope": "17O", "quadrupole_coupling_size_MHz": 4.95, "highest_NQR_line_MHz": 1.46}, "O2": {"Vzz_1e21_V_per_m2": 8.17, "asymmetry": 0.51, "isotope": "17O", "quadrupole_coupling_size_MHz": 5.06, "highest_NQR_line_MHz": 1.45}}}, "ground_state": {"method": "r²SCAN", "program": "dft", "energy_above_hull_meV_per_atom": 8, "magnetic_order": "none"}, "notes_on_the_results": {"notes": ["By Löwdin's projections, Bi1's p orbital along the axis of Vzz holds 0.83 electrons, and the two across it 0.56 each on average; Bi2's p orbital along the axis of Vzz holds 0.80 electrons, and the two across it 0.55 each on average. These counts move charge from anions to cations, so they compare only between sites with like neighbours, and to about 0.03 electron. In our tests such counts followed large changes of a gradient, but not always those of about 10%.", "Where the asymmetry is near 1, Vzz's sign and axis say little.", "The remaining notes are on the crystal's structure and ground state.", "Without spin–orbit coupling, a wide gap in r²SCAN of an oxide of Bi is typically within about 10% of the measured edge of absorption."]}, "run_times": {"this_property": ["r²SCAN single point with electric field gradients (8 atoms, 252 k-points, 800 eV cutoff): 40 s on 4 vCPUs (AMD EPYC).", "r²SCAN single point (8 atoms, 252 k-points): 13 s on 4 vCPUs (AMD EPYC).", "Together these used 3.5 vCPU-minutes."]}}